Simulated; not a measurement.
{"material": "amorphous Al₆₉Zr₁₆Ti₁₀Hf₅ oxide", "family": "amorphous high-κ oxides", "design": {"base": "Al", "second": "Zr", "second_percent": 16, "third": "Hf", "third_percent": 5, "fourth": "Ti", "fourth_percent": 10, "nitrogen": 0}, "nominal_atomic_percent": {"Al": 25.99, "Hf": 1.88, "O": 62.34, "Ti": 3.77, "Zr": 6.03}, "method": "One cell of this glass, which learned potentials quenched from the melt and DFT then relaxed. One cell's values scatter about the glass's. Springs kept the hot anions from pairing. So fast a quench leaves more disorder than a real glass has, and the composition may really crystallise or unmix. VASP then calculated the cells in r²SCAN+rVV10 at one k-point, without spin. A cell counts as relaxed if no force is over 0.15 eV/Å. A learned potential proposes how the ions follow a strain or a field, and directions in which it slides are pinned. That can leave one cell's modulus a fifth too high. The moduli are Voigt's averages, an upper bound. Neighbours are counted within 1.32 times the cation's usual distance to its three nearest anions, and their means are over the cations. The mean bond length averages each kind of bond's median. The formation energy is from the elements' crystals and molecules, whose runs had their own cutoff and k-meshes, with no correction. The electrons' responses are plain r²SCAN's. The spectrum is of independent electrons on a finer mesh, with the empty bands raised by HSE06's shift. Tauc's line is fitted where α is 30,000 to 200,000 per cm, and no gap is given where it ends well below the cells' lowest transitions. The index is at 633 nm, from ε∞ in a finite field, with that spectrum's dispersion.", "check_against_measurements": {"summary": "Against measurements on dense films and bulk glasses of oxides and oxynitrides, this method's mean error, and its root-mean-square error in a change, were: density 1% low and 5% (45 cases); Young's modulus 18% low and 21% (29 cases); index 1% high and 3% (34 cases); dielectric constant κ 3% low and 37% (76 cases); Tauc gap 13% low and 23% (31 cases, and 1 with no value). Over amorphous materials of all sorts, they were 1% high and 2% for 50 bond lengths, and 1% high and 13% for 53 coordination numbers. No formation energy or thermal conductivity was compared.", "properties": {"density": {"bar": "met", "least_change_taken_as_resolved": "12%"}, "Young's modulus": {"bar": "missed, with an error in a change of 21% (23% among films), against a bar of 11% and 64% for predicting no change", "least_change_taken_as_resolved": "26%"}, "refractive index": {"bar": "missed, with an error in a change of 4.1% among films, against a bar of 3.5% and 19% for predicting no change", "least_change_taken_as_resolved": "7%"}, "dielectric constant κ": {"bar": "missed, with an error in a change of 37% (45% among films), against a bar of 15% and 90% for predicting no change", "least_change_taken_as_resolved": "57%"}, "Tauc gap": {"bar": "missed, with an error in a change of 23%, against a bar of 9% and 39% for predicting no change", "least_change_taken_as_resolved": "26%"}, "mean bond length": {"bar": "missed, with an error in a change of 2.7% among films, against a bar of 2% and 22% for predicting no change", "least_change_taken_as_resolved": "4%"}, "mean coordination number": {"bar": "missed, with an error in a change of 13% (15% among films), against a bar of 10% and 69% for predicting no change", "least_change_taken_as_resolved": "17%"}}}, "atoms_in_the_cell": {"Al": 26, "Hf": 2, "O": 63, "Ti": 4, "Zr": 6}, "density_g_per_cm3": 4.187, "youngs_modulus_gpa": 145.282, "mean_coordination": 5.105, "mean_bond_length_angstrom": 1.917, "formation_energy_ev_per_atom": -3.332, "bulk_modulus_gpa": 129.901, "shear_modulus_gpa": 55.299, "failures": [], "structure_from_the_learned_potential": {"cubic_cell_side_angstrom": 10.375, "positions_angstrom": {"Al": [[0.927, 6.568, 6.668], [3.735, 0.094, 6.083], [4.057, 1.897, 2.851], [2.453, 5.443, 2.019], [7.876, 0.305, 9.22], [2.488, 4.319, 4.387], [3.024, 6.009, 9.699], [1.489, 7.994, 0.902], [4.258, 6.81, 6.968], [3.188, 9.094, 3.451], [2.995, 0.204, 0.917], [5.628, 4.511, 8.669], [7.015, 2.65, 3.516], [2.351, 8.908, 8.468], [0.218, 5.441, 9.031], [9.847, 8.671, 8.968], [5.101, 6.658, 3.813], [5.272, 4.764, 1.35], [5.196, 9.329, 8.538], [8.259, 0.985, 5.706], [4.749, 3.267, 5.54], [5.923, 1.912, 7.598], [8.789, 3.099, 7.935], [0.914, 2.382, 2.033], [0.69, 7.22, 3.879], [7.205, 7.38, 7.934]], "Hf": [[5.807, 9.872, 4.127], [0.848, 1.402, 9.203]], "O": [[3.711, 9.811, 7.782], [1.469, 5.37, 10.238], [8.422, 2.227, 4.499], [2.055, 0.49, 5.921], [1.364, 6.818, 2.22], [3.804, 5.62, 0.858], [5.552, 7.928, 7.591], [6.888, 5.662, 8.056], [10.286, 7.016, 8.302], [10.35, 2.305, 7.629], [5.852, 1.381, 3.399], [4.759, 0.431, 1.0], [5.122, 6.138, 5.582], [2.483, 9.154, 1.789], [5.863, 3.713, 6.98], [10.353, 7.746, 5.658], [7.744, 1.744, 7.202], [9.616, 10.259, 5.458], [7.379, 2.822, 1.807], [1.055, 4.964, 7.515], [5.161, 2.701, 9.022], [2.487, 7.714, 9.788], [10.306, 0.715, 2.128], [2.404, 2.365, 8.305], [9.812, 3.346, 2.578], [3.71, 3.006, 4.137], [8.757, 4.129, 6.417], [7.393, 7.943, 1.35], [2.153, 10.304, 9.787], [7.094, 9.999, 5.693], [6.219, 3.823, 4.555], [3.779, 0.331, 3.726], [8.728, 5.547, 1.337], [9.234, 4.373, 9.158], [4.781, 3.093, 1.657], [3.499, 5.785, 3.517], [9.606, 0.124, 9.457], [9.46, 7.873, 3.171], [2.531, 7.404, 7.092], [0.771, 9.379, 7.781], [7.942, 2.228, 9.597], [4.185, 5.638, 8.431], [7.934, 7.129, 6.376], [1.046, 5.69, 4.846], [6.289, 4.423, 10.359], [8.442, 5.494, 4.148], [10.255, 8.421, 0.368], [6.082, 5.77, 2.54], [1.801, 3.979, 2.68], [8.053, 8.756, 8.675], [3.221, 4.144, 6.152], [6.724, 7.622, 4.12], [6.17, 0.391, 8.62], [0.366, 2.63, 0.303], [7.312, 0.058, 0.594], [1.702, 8.663, 4.283], [2.521, 1.624, 1.803], [4.289, 8.961, 5.245], [5.189, 8.506, 10.09], [4.833, 8.43, 2.75], [4.867, 1.481, 6.209], [7.699, 9.83, 3.216], [1.09, 3.115, 5.159]], "Ti": [[7.875, 6.512, 2.52], [5.954, 9.052, 1.162], [0.867, 9.571, 5.835], [1.741, 3.309, 6.966]], "Zr": [[8.406, 8.43, 4.937], [6.014, 2.058, 0.363], [9.07, 9.697, 1.721], [7.099, 5.231, 5.917], [9.761, 3.921, 4.519], [8.873, 3.627, 0.716]]}}, "structure_relaxed_by_dft": {"cubic_cell_side_angstrom": 10.362, "positions_angstrom": {"Al": [[0.924, 6.557, 6.66], [3.717, 0.103, 5.978], [4.056, 1.876, 2.868], [2.443, 5.434, 1.992], [7.866, 0.318, 9.196], [2.486, 4.315, 4.369], [3.037, 6.012, 9.683], [1.495, 7.99, 0.902], [4.251, 6.823, 6.932], [3.19, 9.066, 3.465], [2.986, 0.202, 0.923], [5.621, 4.515, 8.668], [7.007, 2.625, 3.503], [2.358, 8.905, 8.444], [0.227, 5.437, 9.025], [9.837, 8.659, 8.964], [5.086, 6.658, 3.806], [5.268, 4.748, 1.36], [5.18, 9.334, 8.486], [8.238, 0.975, 5.708], [4.743, 3.268, 5.534], [5.904, 1.913, 7.59], [8.78, 3.089, 7.931], [0.916, 2.382, 2.043], [0.684, 7.208, 3.866], [7.202, 7.372, 7.921]], "Hf": [[5.819, 9.831, 4.122], [0.855, 1.399, 9.187]], "O": [[3.699, 9.803, 7.714], [1.485, 5.365, 10.232], [8.408, 2.211, 4.496], [2.022, 0.503, 5.922], [1.362, 6.812, 2.215], [3.814, 5.614, 0.854], [5.553, 7.922, 7.563], [6.883, 5.656, 8.052], [10.27, 7.008, 8.293], [10.339, 2.288, 7.619], [5.841, 1.357, 3.384], [4.745, 0.425, 1.035], [5.122, 6.117, 5.567], [2.482, 9.145, 1.802], [5.855, 3.71, 6.978], [10.334, 7.734, 5.657], [7.727, 1.733, 7.202], [9.589, 10.231, 5.472], [7.372, 2.801, 1.799], [1.058, 4.957, 7.507], [5.147, 2.709, 9.018], [2.488, 7.712, 9.77], [10.292, 0.718, 2.134], [2.417, 2.362, 8.291], [9.795, 3.349, 2.582], [3.709, 3.002, 4.136], [8.745, 4.112, 6.412], [7.372, 7.949, 1.355], [2.17, 10.298, 9.768], [7.077, 9.971, 5.702], [6.222, 3.796, 4.553], [3.767, 0.328, 3.83], [8.724, 5.557, 1.332], [9.239, 4.36, 9.146], [4.771, 3.078, 1.663], [3.483, 5.78, 3.508], [9.594, 0.128, 9.462], [9.444, 7.855, 3.166], [2.521, 7.403, 7.072], [0.766, 9.374, 7.785], [7.933, 2.231, 9.579], [4.186, 5.65, 8.408], [7.922, 7.11, 6.363], [1.035, 5.684, 4.838], [6.293, 4.411, 10.356], [8.426, 5.493, 4.143], [10.252, 8.414, 0.368], [6.074, 5.759, 2.548], [1.804, 3.972, 2.663], [8.043, 8.751, 8.661], [3.218, 4.155, 6.144], [6.709, 7.628, 4.107], [6.15, 0.402, 8.616], [0.379, 2.621, 0.306], [7.296, 0.064, 0.583], [1.693, 8.649, 4.282], [2.52, 1.6, 1.844], [4.285, 8.883, 5.23], [5.148, 8.52, 10.046], [4.82, 8.418, 2.733], [4.858, 1.481, 6.196], [7.7, 9.835, 3.218], [1.102, 3.115, 5.142]], "Ti": [[7.862, 6.511, 2.518], [5.933, 9.05, 1.131], [0.859, 9.554, 5.837], [1.75, 3.305, 6.956]], "Zr": [[8.402, 8.413, 4.937], [6.005, 2.048, 0.36], [9.053, 9.695, 1.705], [7.084, 5.218, 5.916], [9.747, 3.92, 4.524], [8.861, 3.632, 0.717]]}}, "run_times": ["melt and quench on the learned potential PET-MAD-S 1.6 (with VASP's single points, to correct its pressure), 6 runs (98 to 101 atoms): 6,906 to 7,169 s each on 4 vCPUs (AMD EPYC).", "r²SCAN+rVV10 relaxation in VASP, 6 runs (98 to 101 atoms): 237 to 1,777 s each on 16 vCPUs (AMD EPYC, Intel Xeon).", "r²SCAN response to a field in VASP, 4 runs (98 to 101 atoms): 913 to 1,598 s each on 16 vCPUs (AMD EPYC).", "r²SCAN+rVV10 force constants in VASP, 4 runs (98 to 101 atoms): 616 to 815 s each on 16 vCPUs (AMD EPYC).", "r²SCAN+rVV10 elastic constants in VASP, 6 runs (98 to 101 atoms): 742 to 9,759 s each on 16 vCPUs (AMD EPYC, Intel Xeon).", "HSE06 levels in VASP, 4 runs (98 to 101 atoms): 131 to 188 s each on 16 vCPUs (AMD EPYC).", "r²SCAN optical spectrum in VASP, 4 runs (98 to 101 atoms): 466 to 999 s each on 16 vCPUs (AMD EPYC, Intel Xeon)."]}